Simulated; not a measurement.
{"formula": "Sr2MnO4", "space_group": "P2_1/c", "property": "refractive index and optical absorption", "method": {"name": "r²SCAN+U by independent particles, moved to HSE06's gap, without excitons, local fields, phonons or spin–orbit coupling", "program": "dft", "known_error": "We have no test on magnets, and in our tests on 54 other crystals with direct gaps over 1.2 eV, it missed the refractive index measured below the gap by 3% on average."}, "notes": ["The onsets share the error of HSE06's gap. In our tests on 44 magnetic insulators of 3d metals, HSE06 missed the measured gap, mostly an edge of absorption, by 0.7 eV on average, and was usually too wide.", "Coordinates of k are in the reciprocal axes of the conventional cell.", "The remaining notes are on the crystal's structure and ground state.", "In our tests on oxides, the gap in r²SCAN with a U missed measured ones by 0.5 eV on average, and was about as often too wide as too narrow.", "r²SCAN+U can choose the wrong magnetic order, or give one to a crystal that really has none."], "caution": "Some of these results are doubtful; see the notes after them.", "structure": {"cell": {"a": 5.735, "b": 7.336, "c": 10.97, "beta": 116}, "sites": [["Sr", "4e", 0.0174, 0.0116, 0.3027], ["Sr", "4e", 0.298, 0.6469, 0.5729], ["Mn", "4e", 0.3487, 0.2153, 0.5813], ["O", "4e", 0.1392, 0.1702, 0.1336], ["O", "4e", 0.2539, 0.1565, 0.9247], ["O", "4e", 0.2941, 0.521, 0.0741], ["O", "4e", 0.3186, 0.7675, 0.3051]], "relaxed_in": "r²SCAN+U (U = 1.7 eV on Mn)", "starting_structure": "a guess, made by putting other elements into a known structure and scaling its cell"}, "values": {"refractive_index_at_long_wavelengths": 1.95, "electronic_permittivity": 3.8, "refractive_index_at_589_nm": 2.03, "refractive_index_at_589_nm_by_polarisation": {"along c": 1.97, "perpendicular to the bc plane": 2.04, "along b": 2.06}, "birefringence_at_long_wavelengths": 0.084, "birefringence_at_589_nm": 0.09, "abbe_number": null, "onset_of_direct_absorption_at_1_per_μm_eV": 2.5, "onset_above_band_gap_eV": 0.04, "onset_of_direct_absorption_at_10_per_μm_eV": 3.04, "direct_absorption_at_589_nm_per_μm": 0, "efficiency_of_an_ideal_solar_cell_0.5_μm_thick_by_direct_absorption_percent": 10.3}, "ground_state": {"method": "r²SCAN+U", "program": "dft", "energy_above_hull_meV_per_atom": 163, "magnetic_order": "antiferromagnetic"}, "notes_on_the_results": {"notes": ["Every transition is moved up by 1.38 eV, which makes the least direct gap 2.47 eV, as in HSE06. That is also its band gap, to within 0.02 eV.", "The transition across r²SCAN+U's least direct gap, at the zone-boundary point k = (0.5, 0, 0), is weak: its Kane energy 2|p|²/m is 0.02 eV, as a mean over polarisations. No transition at that point up to 3.0 eV higher has a mean Kane energy of 1 eV.", "Some polarisation reaches 1 per μm at 2.47 eV, and at 2.60 eV all of them do, a spread of 0.13 eV. The first polarisation lies perpendicular to the bc plane and the last at 15° from c, 75° apart.", "Up to 9 eV, the mean ε₂, smoothed by 0.1 eV, has 5 peaks, of which the lowest in energy and the most prominent are 0.69 at 3.0 eV, 1.1 at 3.8 eV, 1.9 at 5.2 eV and 4.0 at 6.6 eV.", "The mean index rises by 0.0942 from 656 to 486 nm, for an Abbe number of 10.9, which doesn't count, since the crystal absorbs at or near those wavelengths.", "Sunlight (AM1.5G) offers 6.7 mA/cm² above the band gap of 2.46 eV, of which a film 500 nm thick on a mirror, with no reflection at its front, absorbs 5.2. With only the radiative loss of a perfect absorber with that gap, a film's efficiency would be 10.3%. That is as uncertain as the absorption near the edge.", "The shift exceeds the gap that it corrects, so the strength of the absorption near the edge is uncertain. Where that absorption is strong, the index is uncertain too, even at long wavelengths. In a magnet one shift for all transitions is crude, and those within an ion's own shell, which colour many such crystals, are missing.", "The remaining notes are on the crystal's structure and ground state.", "The crystal's relaxation moved far from the starting structure.", "The crystal lies 163 meV per atom above another structure of this formula, a measured one (COD 1008125) in space group I4/mmm."]}, "run_times": {"this_property": ["HSE06 single point with band energies (28 atoms, 24 k-points, bands at 4 k-points, spin-polarised): 4.7 min on 16 vCPUs (AMD EPYC).", "r²SCAN+U single point with independent-particle optics (28 atoms, 90 k-points, 45-point k-mesh for the optics, 265 bands, k·p interpolation between the k-points, spin-polarised): 3.8 min on 16 vCPUs (Intel Xeon).", "r²SCAN+U single point with independent-particle optics (28 atoms, 90 k-points, 1 k-point for the optics, 97 empty bands, spin-polarised): 3.7 min on 16 vCPUs (Intel Xeon).", "Together these used 3.3 vCPU-hours."]}}